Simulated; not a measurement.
{"formula": "RbCu2TaS4", "space_group": "Ama2", "property": "relaxed structure and formation energy", "method": {"name": "r²SCAN", "program": "dft", "known_error": "On compounds other than oxides and halides in our tests, it missed measured formation enthalpies by 0.06 eV per atom and volumes by 1.6% on average. Its competing phases and elements may have used any of our builds. Put on one zero, their energies agreed within 0.13 meV per atom in nine of ten, but about one magnetic run in fifty ended in another state."}, "notes": ["A learned potential took the relaxation's first steps, and DFT finished it. No distortion of lower symmetry was looked for, except any that an order of spins or orbitals brings, so the crystal may be unstable against one.", "The values with spin–orbit coupling rest on a further run, with no atom moved. All the others leave it out.", "The hull is built from a list of measured and predicted phases of these elements, in the same method. Most of those were relaxed by a learned potential and then loosely by DFT, which in a few left the potential's cell as it was.", "In our tests the cohesive energies of 22 transition metals missed by 0.4 eV per atom on average, and a compound carries its elements' errors in proportion.", "A label such as Cu1 counts that element's sites, in the structure's order.", "The formation energy is relative to bcc Rb, fcc Cu, bcc Ta and orthorhombic S₈.", "Our list of phases has no other structure of this formula, so none was compared.", "r²SCAN puts Cu's and Ag's filled d levels too high, so such a compound's gap is typically 0.6 to 1.1 eV too narrow, and can close."], "values": {"formation_energy_eV_per_atom": -1.027, "energy_above_hull_meV_per_atom": 0, "cohesive_energy_eV_per_atom": 4.57, "band_gap_eV": 2.29, "gap_is_direct": false, "least_direct_gap_eV": 2.32, "density_g_per_cm3": 4.43, "volume_Å3_per_atom": 24.42, "magnetic_order": "none", "formation_energy_with_spin_orbit_eV_per_atom": -1.025, "band_gap_with_spin_orbit_eV": 2.26, "least_direct_gap_with_spin_orbit_eV": 2.29, "dimensions_of_bonding": 3, "is_polar": true, "nearest_neighbours_Å": {"Ta–S": 2.28, "Cu–S": 2.32, "Rb–S": 3.51}, "neighbours": {"Rb": "9 S at 3.51 to 3.78 Å [2 more S at 4.47 Å]", "Cu1 and Cu2": "4 S at 2.32 to 2.34 Å and 2 Ta at 2.77 Å [CuS₄ tetrahedron, angles 105 to 115°]", "Ta": "4 S (1 at 2.28, 2 at 2.30 and 1 at 2.32 Å) and 4 Cu at 2.77 Å [TaS₄ tetrahedron]", "S1": "1 Ta at 2.28 Å, 1 Cu at 2.33 Å (Ta–S–Cu 74°) and 4 Rb (2 at 3.52 and 2 at 3.78 Å)", "S2": "1 Ta at 2.32 Å, 3 Cu (1 at 2.33 and 2 at 2.34 Å) and 1 Rb at 3.51 Å", "S3": "1 Ta at 2.30 Å, 2 Cu at 2.32 and 2.33 Å and 2 Rb at 3.65 and 3.66 Å"}, "shortest_distances_of_other_pairs_Å": {"Cu–Cu": 3.76}, "lowest_mixture_of_other_formulas": [{"formula": "Rb3Cu3Ta2S8", "space_group": "C2", "share_of_atoms": 0.667, "formation_energy_eV_per_atom": -1.156, "structure_is_from": "OQMD"}, {"formula": "Cu3TaS4", "space_group": "P-43m", "share_of_atoms": 0.333, "formation_energy_eV_per_atom": -0.722, "structure_is_from": "the Materials Project"}], "energy_above_that_mixture_meV_per_atom": -16}, "structure": {"cell": {"a": 7.516, "b": 18.81, "c": 5.529}, "sites": [["Rb", "4b", 0.25, 0.1804, 0], ["Cu", "4a", 0, 0, 0.272], ["Cu", "4b", 0.25, 0.3974, 0.2543], ["Ta", "4b", 0.25, 0.3916, 0.754], ["S", "4b", 0.25, 0.2963, 0.4994], ["S", "4b", 0.25, 0.4939, 0.5195], ["S", "8c", 0.0033, 0.3963, 0.9984]], "relaxed_in": "r²SCAN", "before_relaxation": {"source": "a calculated one from the Open Quantum Materials Database", "space_group": "Ama2", "cell": {"a": 7.542, "b": 18.705, "c": 5.572}, "sites": [["Rb", "4b", 0.25, 0.1816, 0], ["Cu", "4a", 0, 0, 0.2681], ["Cu", "4b", 0.25, 0.3949, 0.2493], ["Ta", "4b", 0.25, 0.3901, 0.7495], ["S", "4b", 0.25, 0.2935, 0.4979], ["S", "4b", 0.25, 0.4931, 0.5143], ["S", "8c", 0.003, 0.3943, 0.9923]]}}, "notes_on_the_results": {"notes": ["Through its 4 S, Cu1 shares edges with 2 Ta, and corners with 6 Cu (Cu–S–Cu 107 to 114°). Through its 4 S, Cu2 shares edges with 2 Ta, and corners with 4 Cu (Cu–S–Cu 109 to 114°). Through its 4 S, Ta shares edges with 4 Cu. That count leaves out Rb.", "The relaxed crystal is itself among the listed phases, one from OQMD.", "No moments survive from a start with parallel spins.", "The band gap is indirect, from the zone-boundary point k = (0, 1, 0) to a point near k = (0, 0, 0.44). The least direct gap lies at the zone-boundary point k = (0, 0.5, 0.5). Here k is in the reciprocal axes of the conventional cell."]}, "run_times": {"relaxation_and_ground_state": ["The learned potential PET-MAD, first guess at the structure, which DFT may not use (16 atoms): 11 s on 4 vCPUs (Intel Xeon).", "r²SCAN single point, 3 runs (16 atoms): from 9 s (24 k-points) to 41 s (24 k-points, spin-polarised) on 4 vCPUs, summing to 77 s.", "r²SCAN relaxation (16 atoms, 24 k-points, 4 steps): 37 s on 4 vCPUs (Intel Xeon Platinum 8375C).", "r²SCAN single point with band energies, 2 runs (16 atoms, 24 k-points): 39 s (bands at 51 k-points) and 40 s (bands at 19 k-points) on 4 vCPUs (Intel Xeon).", "r²SCAN+SOC single point with band energies (16 atoms, 24 k-points, bands at 9 k-points): 51 s on 4 vCPUs (AMD EPYC 9R45).", "Together these used 17 vCPU-minutes."]}}